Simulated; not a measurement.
{"formula": "CsNaPtSb2", "space_group": "Cmcm", "property": "spin–orbit splittings at the band edges", "method": {"name": "r²SCAN with spin–orbit coupling", "program": "dft", "known_error": "In our tests on 11 semiconductors with no atom heavier than tellurium, r²SCAN's split-off energies were typically 5% under the measured ones (in Carrier and Wei, arXiv:cond-mat/0403409), while its gaps are usually too narrow, and its spin splittings have had only one test against measurement (Sakano et al., arXiv:1205.3005)."}, "notes": ["The bands, and so the gap, were made self-consistent with spin–orbit coupling, with no atom moved.", "The crystal has an inversion, which with time reversal keeps every level twofold, so no band's spins are split.", "Coordinates of k are in the reciprocal axes of the conventional cell.", "The remaining notes are on the crystal's structure and ground state.", "Without spin–orbit coupling, a narrow gap in r²SCAN+rVV10 of a compound of Sb, Te, Hg or Tl can be too wide as well as too narrow."], "values": {"r²SCAN_gap_without_the_coupling_eV": 0.49, "r²SCAN_gap_with_the_coupling_eV": 0.49, "valence_top_at": "zone-boundary point k = (0, 1, 0)", "conduction_bottom_at": "near k = (0.52, 0.01, 0.26)", "valence_spin_splitting_meV": 0, "valence_spin_splitting_coefficient_α_eV_Å": 0, "conduction_spin_splitting_meV": 0, "conduction_spin_splitting_coefficient_α_eV_Å": 0}, "structure": {"cell": {"a": 7.33, "b": 13.409, "c": 6.36}, "sites": [["Cs", "4c", 0, 0.3965, 0.25], ["Na", "4c", 0, 0.813, 0.25], ["Pt", "4a", 0, 0, 0], ["Sb", "8g", 0.1908, 0.1212, 0.25]], "relaxed_in": "r²SCAN+rVV10", "starting_structure": "a calculated one, made by putting other elements into a structure from the Materials Project or the Crystallography Open Database and relaxing it with the learned potential PET-OMat"}, "ground_state": {"method": "r²SCAN+rVV10", "program": "dft", "energy_above_hull_meV_per_atom": 36, "magnetic_order": "none"}, "notes_on_the_results": {"notes": ["Without the coupling, neither edge is a threefold level that lies clear of the other bands, so no split-off energy is given."]}, "run_times": {"this_property": ["r²SCAN single point, 2 runs (10 atoms): 16 s (36 k-points) and 32 s (120 k-points) on 4 vCPUs (Intel Xeon).", "r²SCAN single point with band energies (10 atoms, 96 k-points, bands at 85 k-points): 16 s on 16 vCPUs (Intel Xeon).", "r²SCAN single point with band energies, 2 runs (10 atoms, 96 k-points): 18 s (bands at 20 k-points) and 38 s (bands at 35 k-points) on 4 vCPUs (Intel Xeon).", "r²SCAN+SOC single point with band energies (10 atoms, 48 k-points, with a search for the band edges over many further k-points): 22 s on 16 vCPUs (Intel Xeon).", "Together these used 17 vCPU-minutes."]}}